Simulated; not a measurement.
{"formula": "CdIn2Po4", "space_group": "I-4", "property": "relaxed structure and formation energy", "method": {"name": "r²SCAN+rVV10", "program": "our DFT code", "known_error": "On compounds with a large volume per atom in our tests, it missed measured formation enthalpies by 0.06 eV per atom and volumes by 1.7% on average."}, "notes": ["A learned potential took the relaxation's first steps, and DFT finished it. No distortion of lower symmetry was looked for, except any that an order of spins or orbitals brings, so the crystal may be unstable against one.", "The hull is built from a list of measured and predicted phases of these elements, in the same method. Most of those were relaxed by a learned potential and then loosely by DFT, which in a few left the potential's cell as it was.", "Without spin–orbit coupling, which lowers free atoms of Tl, Pb, Bi and Po, the cohesive energy is too high.", "The density takes Po's mass number as 209.", "A label such as In1 counts that element's sites, in the structure's order.", "Nearly all the compounds of Po from which the hull is built are copies of like elements' compounds, so a missing competing phase is likelier than usual.", "Polonium has no stable isotope, so this crystal is radioactive.", "Without spin–orbit coupling, the gap in r²SCAN+rVV10 of a compound of Pb, Bi or Po can be far wider than the real one, as it is in PbTe and Bi₂Te₃.", "With spin–orbit coupling a gap in r²SCAN+rVV10 is usually too narrow, so it needn't be nearer the real one than the gap without."], "caution": "Some of these results are doubtful; see the notes after them.", "values": {"formation_energy_eV_per_atom": -0.304, "energy_above_hull_meV_per_atom": 0, "cohesive_energy_eV_per_atom": 2.65, "band_gap_eV": 0.35, "gap_is_direct": true, "least_direct_gap_eV": 0.35, "density_g_per_cm3": 7.39, "volume_Å3_per_atom": 37.81, "magnetic_order": "none", "formation_energy_with_spin_orbit_eV_per_atom": -0.232, "band_gap_with_spin_orbit_eV": 0.0, "states_at_fermi_level_with_spin_orbit_per_eV_per_atom": 0.003, "dimensions_of_bonding": 3, "is_polar": false, "nearest_neighbours_Å": {"In–Po": 2.9, "Cd–Po": 2.92}, "neighbours": {"Cd": "4 Po at 2.92 Å [tetrahedron, angles 104 to 112°]", "In1": "4 Po at 2.90 Å [tetrahedron, angles 104 to 112°]", "In2": "4 Po at 2.91 Å [tetrahedron, angles 104 to 122°]", "Po": "2 In at 2.90 and 2.91 Å and 1 Cd at 2.92 Å"}, "shortest_distances_of_other_pairs_Å": {"Po–Po": 3.99}, "lowest_mixture_of_other_formulas": [{"formula": "CdIn6Po10", "space_group": "C2", "share_of_atoms": 0.607, "formation_energy_eV_per_atom": -0.279, "structure_is_by_analogy": true}, {"formula": "Cd3In2Po6", "space_group": "C2", "share_of_atoms": 0.393, "formation_energy_eV_per_atom": -0.299, "structure_is_by_analogy": true}], "energy_above_that_mixture_meV_per_atom": -18}, "structure": {"cell": {"a": 6.429, "c": 12.808}, "sites": [["Cd", "2a", 0, 0, 0], ["In", "2b", 0, 0, 0.5], ["In", "2c", 0, 0.5, 0.25], ["Po", "8g", 0.2181, 0.279, 0.6399]], "relaxed_in": "r²SCAN+rVV10", "before_relaxation": {"source": "a guess, made by putting other elements into another crystal's structure, with its cell estimated from like compounds, by learned potentials and a fit to DFT's volumes", "space_group": "I-4", "cell": {"a": 6.518, "c": 12.879}, "sites": [["Cd", "2a", 0, 0, 0], ["In", "2b", 0, 0, 0.5], ["In", "2c", 0, 0.5, 0.25], ["Po", "8g", 0.2226, 0.272, 0.6378]]}}, "notes_on_the_results": {"notes": ["The values with spin–orbit coupling rest on a further run, with no atom moved. All the others leave it out. In our tests on six compounds, our DFT code and VASP differed by 0.01 eV per atom on average in the coupling's effect on the formation energy. The states at the Fermi level that it has with the coupling are averaged over about 0.1 eV, and the mesh of k-points doesn't resolve so few.", "With a gap as narrow as this crystal's, r²SCAN+rVV10 can put the wrong valley lowest, as it does in Ge.", "The formation energy is relative to hcp Cd, fcc In and simple cubic Po.", "Another structure of this formula, one built by analogy with a form of CdIn₂Se₄, in space group I-42m, lies 2 meV per atom above the crystal, which counts as a tie, and has nearly the same volume.", "The relaxed crystal is itself among the listed phases, one built by analogy with a form of CdIn₂Te₄.", "No moments survive from a start with parallel spins.", "The band gap is direct, at Γ.", "With spin–orbit coupling it has no gap, as the valence and conduction bands touch."]}, "run_times": {"relaxation_and_ground_state": ["The learned potential PET-MAD, first guess at the structure, which DFT may not use (7 atoms): 20 s on 4 vCPUs (AMD EPYC).", "Our DFT code, r²SCAN+rVV10 single point, 5 runs (7 atoms): from 17 s (4×4×4 k-mesh, light settings) to 1.7 min (32 k-points, spin-polarised) on 4 vCPUs (Intel Xeon), summing to 4.6 min.", "Our DFT code, r²SCAN+rVV10 relaxation (7 atoms, 75 k-points, 14 steps): 9.2 min on 4 vCPUs (Intel Xeon).", "Our DFT code, r²SCAN+rVV10 relaxation (7 atoms, 128 k-points, 4 steps): 54 s on 16 vCPUs (Intel Xeon).", "Our DFT code, r²SCAN+rVV10 single point with band energies (7 atoms, 5×5×5 k-mesh, bands at 80 k-points): 27 s on 16 vCPUs (Intel Xeon).", "Our DFT code, r²SCAN+rVV10 single point with band energies, 2 runs (7 atoms, 5×5×5 k-mesh, bands at 3 k-points): 48 to 80 s each on 4 vCPUs (Intel Xeon).", "Our DFT code, r²SCAN+rVV10+SOC single point with band energies, 2 runs (7 atoms, 4×4×4 k-mesh): 65 s (bands at 8 k-points) and 7.6 min (with a search for the band edges over many further k-points) on 16 vCPUs (Intel Xeon).", "Our DFT code, r²SCAN+rVV10+SOC single point with density of states (7 atoms, 75 k-points, 600-point k-mesh for the density of states): 2.8 min on 16 vCPUs (Intel Xeon).", "Together these used 4.5 vCPU-hours."]}}